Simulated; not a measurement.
{"formula": "Sr5Ti5O13", "space_group": "P-1", "property": "band gap", "method": {"name": "HSE06, without phonons or spin–orbit coupling", "program": "dft", "known_error": "In our tests on seven magnetic oxides of Ti or V, HSE06's gap was 0.9 to 2.2 eV wider than the measured one."}, "notes": ["Those differ slightly, which adds to the error of any difference between the runs, and can by itself fail a check.", "Whether the gap is direct is judged in the zone of the magnetic cell, which is twice as large as the crystal's primitive cell and folds its bands.", "HSE06 can hold up moments and open a false gap in a compound that is really a metal, as many with one d electron or a mixed valence are.", "The remaining notes are on the crystal's structure and ground state.", "r²SCAN+U can choose the wrong magnetic order, or give one to a crystal that really has none.", "A U can give moments to a compound with one d electron that really has none, as it does the metal SrVO₃, and VO₂, whose ions really pair."], "caution": "The crystal's structure or ground state is in some doubt; see the notes after the results.", "values": {"band_gap_eV": 0.73, "gap_type": "indirect", "least_direct_gap_eV": 0.9, "sizes_of_the_largest_moments_within_atomic_spheres_μB": {"Ti": 0.69}}, "structure": {"cell": {"a": 5.581, "b": 6.809, "c": 8.735, "alpha": 76.15, "beta": 71.01, "gamma": 90.85}, "sites": [["Sr", "1a", 0, 0, 0], ["Sr", "2i", 0.2012, 0.8026, 0.6022], ["Sr", "2i", 0.4007, 0.5832, 0.1992], ["Ti", "1c", 0, 0.5, 0], ["Ti", "2i", 0.207, 0.2916, 0.6072], ["Ti", "2i", 0.3953, 0.0988, 0.1952], ["O", "1h", 0.5, 0.5, 0.5], ["O", "2i", 0.0959, 0.4356, 0.7808], ["O", "2i", 0.1243, 0.8724, 0.2913], ["O", "2i", 0.1952, 0.289, 0.0804], ["O", "2i", 0.2679, 0.2133, 0.4014], ["O", "2i", 0.3035, 0.7034, 0.9163], ["O", "2i", 0.38, 0.0973, 0.7026]], "relaxed_in": "r²SCAN+U (U = 1.4 eV on Ti)", "starting_structure": "a calculated one from the Materials Project"}, "ground_state": {"method": "r²SCAN+U", "program": "dft", "energy_above_hull_meV_per_atom": 62, "band_gap_eV": 0.25, "magnetic_order": "antiferromagnetic"}, "notes_on_the_results": {"notes": ["The remaining notes are on the crystal's structure and ground state.", "The lowest calculated mixture of competing phases rests on the fitted energy of Ti, with which that metal's compounds are usually off by 0.1 eV for each of its atoms, and seldom by over 0.3. Alloys and other metal-rich compounds of Ti are left out in r²SCAN+U, and one of them might lower the mixture."]}, "run_times": {"this_property": ["HSE06 single point with band energies, 2 runs (46 atoms, 18 k-points, spin-polarised): 2.0 min (bands at 6 k-points) and 2.5 min (bands at 14 k-points) on 32 vCPUs (AMD EPYC).", "PBEsol+U single point, 2 runs (46 atoms, 8 k-points, spin-polarised): 22 s each on 4 vCPUs (AMD EPYC).", "PBEsol+U search for the lowest filling of the orbitals (46 atoms, 8 k-points, spin-polarised, light settings): 89 s on 16 vCPUs (AMD EPYC).", "HSE06 single point with band energies (46 atoms, 18 k-points, bands at 6 k-points, spin-polarised): 12 min on 32 vCPUs (AMD EPYC).", "Together these used 9.4 vCPU-hours."]}}